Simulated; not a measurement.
{"step": "BO* → B* + O*", "face": "CoSi₂(111)", "about": "Part of a survey of atoms and small clusters of C, B, Si and P, some with N or O, which a precursor or co-reactant might leave in the thermal atomic layer deposition of CoSi2 on itself. The slab was cut from the crystal at rev-vdW-DF2's lattice (a = 5.349 Å), and is 10.7 Å thick, with its lowest 50% of atoms held and Si outermost. In rev-vdW-DF2 it had the lowest surface energy of 18 endings of 9 low-index faces that aren't polar, each in its smallest cell, at chemical potentials midway between those of the film's equilibria with its two neighbouring solids. In rev-vdW-DF2's tests of this slab with Cl, CO and an adatom, a finer k-mesh than the energies' moved an energy of adsorption by up to 0.02 eV (1.6%), a wider cell (where the site was the same) by 0.01 eV (1.2%), and more held layers by 0.09 eV (7.5%), where the percentages are of those energies' mean size.", "method": "Plane-wave PAW DFT in our DFT code. rev-vdW-DF2 made the structures and vibrations, from starts that learned potentials proposed, and r²SCAN+rVV10, optB88-vdW and RPBE are single points on those structures. optB88-vdW is close kin to rev-vdW-DF2, so their agreement shows little, and RPBE has no dispersion, so it binds large fragments too weakly. A star marks what is adsorbed. Each fragment is alone in its cell on a clean face, where a film that grows is crowded and rough. Energies are electronic, with no zero-point energy unless they say so. The slab is Co36Si72, with its lowest 54 atoms held, in a cell of 1.12 nm² by 25 Å, with a dipole correction. Its k-mesh is 2×2 shifted for structures and 3×3 shifted for energies, which are extrapolated from a Gaussian smearing of 0.2 eV. Each energy had a search for lower electronic states. rev-vdW-DF2's also tested for a magnet, and the other methods have spin only where it found one. Wavenumbers are with the slab held still, so by the reduced mass the stretch of a bond to one of its atoms is too low, by up to about half where that atom is much the lighter. Reactants and products are each at their lowest found, and apart, from runs that aren't among those timed here. Atoms count as bonded within 1.22 times the sum of their covalent radii plus 0.1 Å, and hollows of different stacking aren't told apart.", "search": "The learned potential PET-MAD began 18 scans and 40 guesses with the bonds half made, and refined the lowest, which it also tried at 24 other places. Another learned potential climbed from 32 copies of the lowest tops. DFT tried 2 of the lowest paths, and a lower one may exist. Moves between sites and conformers are taken to be faster than the step. One calculator jumped between all these structures, which is the likely cause of any warning on its trajectory's energy.", "known_errors": ["Against 15 barriers of small molecules on Ru, Rh, Ir and NiAl, derived from measurements (three are those of functionals that match molecular beams, one of them RPBE), the mean absolute error was 0.41 eV (46% of the mean size) in rev-vdW-DF2, 0.50 (55%) in r²SCAN+rVV10, 0.35 (39%) in optB88-vdW and 0.16 (18%) in RPBE. On average rev-vdW-DF2 put the 7 from the gas 0.56 eV (77%) too low, the 5 splittings on the surface 0.29 eV (31%) too low and the 3 recombinations 0.28 eV (22%) too high. In rev-vdW-DF2, 29 differences between them of over 0.2 eV (0.87 on average) were 58% off, and 86% had the right sign. So rev-vdW-DF2 missed our pass mark (0.2 eV and 25%, with differences under 50% off and 85% right in sign). RPBE met it. Trends between faces are barely tested. No measured case had a halogen, a precursor or a large ligand, or was on Mo or a silicide.", "No measured case had B, Si, P, a bare cluster or a C–C scission, and the error in an energy of formation grows with each atom.", "A random 162 steps were searched again on PET-MAD alone, about three times as hard and from another seed. In rev-vdW-DF2 its top was over 0.1 eV lower (about 14% of a typical barrier) in 24, and that much higher in 11. Only 10 of the lower ones were converged saddles that lead to the products, and those were at most 0.5 eV lower.", "As a test of the program alone, VASP made r²SCAN+rVV10 single points on the same structures for 1099 steps of smaller fragments without spin. Its barriers differed from our DFT code's by a mean 0.004 eV (0.6% of their mean size), and by at most 0.03."], "outcome": "On the lowest proposed path DFT couldn't converge this step's saddle, so the barrier is only an estimate, which may be too high or too low. The top is no stationary point: DFT relaxed it with its reacting coordinates held where PET-MAD's path was highest, and with springs on any other bond within the adsorbate that was about to part. ", "reaction_energy_eV": {"rev-vdW-DF2": 1.57, "r²SCAN+rVV10": 1.45, "optB88-vdW": 1.66, "RPBE": 1.57, "range": "0.21 eV, 13% of their mean size (0.21 eV without RPBE)", "signs": "agree"}, "in_rev-vdW-DF2": {"apart": {"BO*": "B to 1 Co", "B*": "B to 3 Co and 4 Si", "O*": "O to 1 Co and 1 Si"}, "at_the_top": {"bonds_to_the_slab_Å": {"B1–Si(s)": [1.92, 2.02, 2.54], "B1–Co(s)": [1.95, 1.97], "O2–Si(s)": [1.64], "O2–Co(s)": [2.02]}, "bader_charge_e": -2.21, "bader_charges_e": {"B1": -0.88, "O2": -1.33}, "work_function_eV": {"clean": 5.15, "with_it": 5.16}, "d_band_centre_of_the_bonded_atoms_when_clean_eV": -1.26, "largest_move_of_a_slab_atom_Å": 0.5, "wavenumbers_cm-1": "64i 317 446 506 618 685", "structure_Å": "B1 0.00 0.00 0.26; O2 1.59 -1.61 1.12; Si(s) 0.73 -0.35 -1.60; Co(s) -1.22 -1.27 -0.58; Co(s) 0.56 1.73 -0.50; Si(s) 0.53 -2.49 0.22; Si(s) -1.64 1.00 0.28; Co(s) 2.60 -1.36 -0.61"}}, "notes": ["Another path has a saddle in rev-vdW-DF2, at +0.67 eV from this top."], "run_times": ["a search for a fragment's poses with the learned potential PET-MAD (110 atoms): 229 s on 16 vCPUs (AMD EPYC).", "a search for a step's saddles with the learned potential PET-MAD (110 atoms): 1,135 s on 16 vCPUs (Intel Xeon).", "rev-vdW-DF2 search for a saddle and its ends in our DFT code, with the learned potential PET-MAD choosing the steps, 2 runs (110 atoms): 183 to 2,965 s each on 16 vCPUs (AMD EPYC).", "rev-vdW-DF2 relaxation of a slab in our DFT code (108 atoms): 32 s on 16 vCPUs (AMD EPYC).", "rev-vdW-DF2 single point on a slab in our DFT code, with a search for lower electronic states, 3 runs (108 to 110 atoms): 21 to 398 s each on 16 vCPUs (AMD EPYC).", "r²SCAN+rVV10 single point on a slab in our DFT code, with a search for lower electronic states, 2 runs (108 to 110 atoms): 135 to 460 s each on 16 vCPUs (AMD EPYC, Intel Xeon).", "optB88-vdW single point on a slab in our DFT code, with a search for lower electronic states, 2 runs (108 to 110 atoms): 38 to 201 s each on 16 vCPUs (AMD EPYC, Intel Xeon).", "RPBE single point on a slab in our DFT code, with a search for lower electronic states, 2 runs (108 to 110 atoms): 31 to 49 s each on 16 vCPUs (AMD EPYC).", "searches for saddles and their ends with a learned potential, and not DFT (110 atoms): 24 s on one shared H100.", "rev-vdW-DF2 force constants of an adsorbate by finite differences in our DFT code (110 atoms): 211 s on 16 vCPUs (Intel Xeon)."]}